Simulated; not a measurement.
{"formula": "CaZn2TeO6", "space_group": "R3", "property": "infrared spectrum", "method": {"name": "r²SCAN, from the harmonic vibrations at Γ and the Born charges", "program": "dft", "known_error": "In our tests of r²SCAN on 200 measured infrared and Raman lines of 41 crystals, half of the frequencies were within 1.6% and nine in ten within 7%, soft ones worst, but no intensity was compared with a measurement."}, "notes": ["By symmetry, the optical modes are 9A + 9E, seen in both Raman and infrared spectra.", "Only a few kinds of bond are examined in naming a mode's motion, so it may also stretch others.", "The lines are at their harmonic, transverse frequencies. Stability away from Γ wasn't calculated. Intensities are areas, averaged over directions and for a mole of the formula as it's written. A relative one has the largest as 100. Brackets give the direction of the field that is absorbed. Only the main shares of the kinetic energy are given.", "The values leave out spin–orbit coupling.", "The remaining notes are on the crystal's structure and ground state.", "The gap in r²SCAN is typically 20 to 30% too narrow, by our tests."], "structure": {"cell": {"a": 5.33, "c": 14.398}, "sites": [["Ca", "3a", 0, 0, 0], ["Zn", "3a", 0, 0, 0.217], ["Zn", "3a", 0, 0, 0.7251], ["Te", "3a", 0, 0, 0.5113], ["O", "9b", 0.0284, 0.3514, 0.1081], ["O", "9b", 0.0636, 0.6894, 0.2626]], "relaxed_in": "r²SCAN", "starting_structure": "a calculated one from the Alexandria database"}, "values": {"infrared_active_lines": 18, "strongest_line_cm-1": 417, "its_intensity_km_per_mol": 1538, "total_intensity_km_per_mol": 6350, "highest_polar_longitudinal_frequency_cm-1": 733, "lines": [{"frequency_cm-1": 92, "symmetry": "A (∥ c)", "relative_intensity": 1, "raman_active": true, "kinetic_energy": "Zn 82%"}, {"frequency_cm-1": 110, "symmetry": "A (∥ c)", "relative_intensity": 26, "raman_active": true, "kinetic_energy": "Zn 70%, O 23%"}, {"frequency_cm-1": 124, "symmetry": "E (⊥ c)", "relative_intensity": 7, "raman_active": true, "kinetic_energy": "Zn 59%, O 39%"}, {"frequency_cm-1": 194, "symmetry": "E (⊥ c)", "relative_intensity": 15, "raman_active": true, "kinetic_energy": "Zn 50%, O 31%"}, {"frequency_cm-1": 225, "symmetry": "A (∥ c)", "relative_intensity": 20, "raman_active": true, "kinetic_energy": "Ca 70%, O 22%"}, {"frequency_cm-1": 238, "symmetry": "E (⊥ c)", "relative_intensity": 15, "raman_active": true, "kinetic_energy": "O 50%, Ca 34%"}, {"frequency_cm-1": 251, "symmetry": "E (⊥ c)", "relative_intensity": 10, "raman_active": true, "kinetic_energy": "O 49%, Ca 32%"}, {"frequency_cm-1": 312, "symmetry": "E (⊥ c)", "relative_intensity": 6, "raman_active": true, "kinetic_energy": "O 39%, Zn 25%, Te 23%"}, {"frequency_cm-1": 353, "symmetry": "A (∥ c)", "relative_intensity": 17, "raman_active": true, "kinetic_energy": "O 71%, Te 24%"}, {"frequency_cm-1": 362, "symmetry": "A (∥ c)", "relative_intensity": 0, "raman_active": true, "kinetic_energy": "O 73%"}, {"frequency_cm-1": 395, "symmetry": "A (∥ c)", "relative_intensity": 0, "raman_active": true, "kinetic_energy": "O 97%"}, {"frequency_cm-1": 417, "symmetry": "E (⊥ c)", "relative_intensity": 100, "raman_active": true, "kinetic_energy": "O 82%"}, {"frequency_cm-1": 508, "symmetry": "E (⊥ c)", "relative_intensity": 77, "raman_active": true, "kinetic_energy": "O 90%", "motion": "stretches Zn–O"}, {"frequency_cm-1": 521, "symmetry": "A (∥ c)", "relative_intensity": 39, "raman_active": true, "kinetic_energy": "O 90%"}, {"frequency_cm-1": 601, "symmetry": "E (⊥ c)", "relative_intensity": 3, "raman_active": true, "kinetic_energy": "O 100%", "motion": "stretches Te–O"}, {"frequency_cm-1": 648, "symmetry": "E (⊥ c)", "relative_intensity": 49, "raman_active": true, "kinetic_energy": "O 94%", "motion": "stretches Te–O"}, {"frequency_cm-1": 652, "symmetry": "A (∥ c)", "relative_intensity": 25, "raman_active": true, "kinetic_energy": "O 95%", "motion": "stretches Te–O"}, {"frequency_cm-1": 718, "symmetry": "A (∥ c)", "relative_intensity": 1, "raman_active": true, "kinetic_energy": "O 99%", "motion": "stretches Te–O"}]}, "ground_state": {"method": "r²SCAN", "program": "dft", "energy_above_hull_meV_per_atom": 67, "magnetic_order": "none"}, "notes_on_the_results": {"notes": ["The Born charges, as means over directions and each element's atoms, are 2.60 for Ca, 2.32 for Zn, 4.96 for Te and −2.03 for O. A line's dipole needn't follow from the mean Born charges, since their principal values run from 1.69 to 2.68 for Zn and from −2.81 to −1.46 for O."]}, "run_times": {"this_property": ["r²SCAN DFPT Γ-point phonons, permittivity and Born charges with their ground state (10 atoms, 5×5×5 k-mesh, further k-points of its own for the field's response): 47 s on 16 vCPUs (Intel Xeon)."]}}